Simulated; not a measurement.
{"formula": "GeO2", "space_group": "P4_2/mnm", "property": "a dopant's or impurity's charge states, levels and formation energy", "of": {"defect": "Au on Ge's site"}, "series": ["Guests on Ge's site in GeO2 (P4_2/mnm)", "Au on Ge's site in different crystals"], "results": {"r²SCAN": {"method": {"name": "r²SCAN supercell at one k-point, searched from several starting structures in PBEsol, corrected for its size, and set against HSE06's band edges", "program": "VASP 6.6.1 for the supercells and the alignment of the band edges, and our DFT code for the host's permittivities, gap in HSE06 and competing phases, with our own scripts for the search, the relaxations and the size correction", "known_error": "As it's run here, against 33 measured levels of 4d and 5d metals on a site (21 in Si or Ge), this method was 0.18 eV off on average, or 14% of the gap (35% at worst), and mostly too high, where guessing mid-gap is 26% off. Any that it didn't find in the gap (5) count as at its edge. That passed our mark. The tests of the method as it's run here weren't blind: the calculation, and our rules for which values count, were refined after results on those cases had been seen, though nothing was fitted to them. Formation energies were checked only for 8 interstitial 3d metals in Si, and were 0.43 eV (16%) from measured ones on average, and mostly too low.", "formation_energies": "They are VASP's, and aren't shifted to our DFT code's, since no repeat in that code gave one. Only one of the host's elements is set by our DFT code's formation energy of the host. VASP's PAW files here are lighter, and on 247 binary compounds such files' formation energies differed from our DFT code's by 2% on average, but by up to 0.6 eV an ion in oxides."}, "values": {"stable_charges": null, "transition_levels": null, "formation_energy_with_fermi_level_at_valence_band_top_eV": null, "formation_energy_with_fermi_level_in_mid_gap_eV": null}}, "HSE06": {"method": {"name": "HSE06 supercell at one k-point, with the atoms relaxed from where r²SCAN left them after a search in PBEsol, and corrected for its size", "program": "Our DFT code, after the semilocal runs in VASP 6.6.1, with our own scripts for the search, the relaxations and the size correction", "known_error": "As it's run here, against 33 measured levels of 4d and 5d metals on a site (21 in Si or Ge), this method was 0.12 eV off on average, or 10% of the gap (32% at worst), and mostly too high, where guessing mid-gap is 26% off. Any that it didn't find in the gap (6) count as at its edge. That passed our mark. The tests of the method as it's run here weren't blind: the calculation, and our rules for which values count, were refined after results on those cases had been seen, though nothing was fitted to them."}, "values": {"stable_charges": null, "transition_levels": null}}, "DD-RSH-CAM": {"method": {"name": "DD-RSH-CAM supercell at one k-point, with the atoms relaxed from where r²SCAN left them after a search in PBEsol, and corrected for its size", "program": "Our DFT code, after the semilocal runs in VASP 6.6.1, with our own scripts for the search, the relaxations and the size correction", "known_error": "As it's run here, against 31 measured levels of 4d and 5d metals on a site (21 in Si or Ge), this method was 0.17 eV off on average, or 13% of the gap (32% at worst), and mostly too high, where guessing mid-gap is 25% off. Any that it didn't find in the gap (6) count as at its edge. That passed our mark. It gave no value for 2 more. The tests of the method as it's run here weren't blind: the calculation, and our rules for which values count, were refined after results on those cases had been seen, though nothing was fitted to them."}, "values": {"stable_charges": null, "transition_levels": null}}}, "agreement": "No functional gave this defect settled charges or levels, so there are none to compare.", "explaining_quantities": {"about": "These are for the first supercell, and the charges that came out stable, except those whose energy is only an estimate. Each functional relaxes from the last one's structure, and stops once it's predicted to gain under 8 meV more (16 in r²SCAN, after its first step), so distances may be a few hundredths of an Å off its own minimum, or still the last one's. One k-point can split bonds that should be equal, by as much as 6% for a soft centre in a narrow gap, and so a splitting of that size doesn't show a real distortion. A guest's move off its site may be false too. Orbitals are Kohn–Sham ones at the supercell's one k-point, which misses the band edges, and count from that functional's own valence-band top with no correction for the cell's charge, so they aren't transition levels. The nearest atoms needn't all be bonded.", "host_band_edges_on_r²SCAN's_structure_with_the_mean_potentials_aligned": {"r²SCAN": {"valence_band_top_eV": 0.0, "conduction_band_bottom_eV": 2.48}, "HSE06": {"valence_band_top_eV": -0.94, "conduction_band_bottom_eV": 2.82}}, "r²SCAN": {"moments_and_shares": "within VASP's atomic spheres", "nearest_atoms_of_the_replaced_atom_Å": {"O": [1.88, 1.88, 1.88, 1.88, 1.9, 1.9]}, "by_charge": {"+1": {"is_settled": false, "nearest_atoms_Å": {"O": [1.96, 1.96, 1.97, 1.97, 1.97, 1.97]}, "guest_off_its_site_Å": 0.0, "largest_move_of_a_host_atom_Å": 0.1, "the_cell's_moment_μB": 0, "highest_filled_orbital": {"eV": -0.24, "percent_on_the_guest": 0}, "lowest_empty_orbital": {"eV": 1.51, "percent_on_the_guest": 42}}, "0": {"is_settled": false, "nearest_atoms_Å": {"O": [1.98, 1.98, 1.98, 1.98, 2.11, 2.11]}, "guest_off_its_site_Å": 0.0, "largest_move_of_a_host_atom_Å": 0.23, "the_cell's_moment_μB": 1, "moment_on_the_guest_μB": 0.43, "highest_filled_orbital": {"eV": 1.16, "percent_on_the_guest": 42}, "lowest_empty_orbital": {"eV": 1.93, "percent_on_the_guest": 46}}, "-1": {"is_settled": false, "nearest_atoms_Å": {"O": [2.06, 2.06, 2.09, 2.09, 2.09, 2.09]}, "guest_off_its_site_Å": 0.0, "largest_move_of_a_host_atom_Å": 0.22, "the_cell's_moment_μB": 2, "moment_on_the_guest_μB": 1.0, "highest_filled_orbital": {"eV": 1.65, "percent_on_the_guest": 47}, "lowest_empty_orbital": {"eV": 3.01, "percent_on_the_guest": 53}}}}, "HSE06": {"moments_and_shares": "Hirshfeld's and Voronoi's, in our DFT code", "nearest_atoms_of_the_replaced_atom_Å": {"O": [1.88, 1.88, 1.88, 1.88, 1.91, 1.91]}, "by_charge": {"+1": {"is_settled": false, "nearest_atoms_Å": {"O": [1.95, 1.95, 1.95, 1.95, 1.95, 1.95]}, "guest_off_its_site_Å": 0.0, "largest_move_of_a_host_atom_Å": 0.08, "the_cell's_moment_μB": 0, "highest_filled_orbital": {"eV": -0.25, "percent_on_the_guest": 0}, "lowest_empty_orbital": {"eV": 3.0, "percent_on_the_guest": 38}}, "0": {"is_settled": false, "nearest_atoms_Å": {"O": [1.96, 1.96, 1.98, 1.98, 2.1, 2.1]}, "guest_off_its_site_Å": 0.0, "largest_move_of_a_host_atom_Å": 0.23, "the_cell's_moment_μB": 1, "moment_on_the_guest_μB": 0.44, "highest_filled_orbital": {"eV": 1.25, "percent_on_the_guest": 35}, "lowest_empty_orbital": {"eV": 3.45, "percent_on_the_guest": 42}}, "-1": {"is_settled": false, "nearest_atoms_Å": {"O": [2.06, 2.06, 2.08, 2.08, 2.08, 2.08]}, "guest_off_its_site_Å": 0.0, "largest_move_of_a_host_atom_Å": 0.21, "the_cell's_moment_μB": 2, "moment_on_the_guest_μB": 1.03, "highest_filled_orbital": {"eV": 1.7, "percent_on_the_guest": 39}, "lowest_empty_orbital": {"eV": 4.37, "percent_on_the_guest": 46}}}}, "DD-RSH-CAM": {"moments_and_shares": "Hirshfeld's and Voronoi's, in our DFT code", "nearest_atoms_of_the_replaced_atom_Å": {"O": [1.87, 1.87, 1.87, 1.87, 1.92, 1.92]}, "by_charge": {"+1": {"is_settled": false, "nearest_atoms_Å": {"O": [1.94, 1.94, 1.95, 1.95, 1.95, 1.95]}, "guest_off_its_site_Å": 0.0, "largest_move_of_a_host_atom_Å": 0.08, "the_cell's_moment_μB": 0, "highest_filled_orbital": {"eV": -0.25, "percent_on_the_guest": 0}, "lowest_empty_orbital": {"eV": 4.53, "percent_on_the_guest": 38}}, "0": {"is_settled": false, "nearest_atoms_Å": {"O": [1.95, 1.95, 1.98, 1.98, 2.1, 2.1]}, "guest_off_its_site_Å": 0.0, "largest_move_of_a_host_atom_Å": 0.23, "the_cell's_moment_μB": 1, "moment_on_the_guest_μB": 0.44, "highest_filled_orbital": {"eV": 1.18, "percent_on_the_guest": 32}, "lowest_empty_orbital": {"eV": 4.9, "percent_on_the_guest": 42}}, "-1": {"is_settled": false, "nearest_atoms_Å": {"O": [2.07, 2.07, 2.08, 2.08, 2.08, 2.08]}, "guest_off_its_site_Å": 0.0, "largest_move_of_a_host_atom_Å": 0.22, "the_cell's_moment_μB": 2, "moment_on_the_guest_μB": 1.06, "highest_filled_orbital": {"eV": 1.51, "percent_on_the_guest": 35}, "lowest_empty_orbital": {"eV": 5.97, "percent_on_the_guest": 46}}, "-2": {"is_settled": false, "nearest_atoms_Å": {"O": [2.09, 2.09, 2.15, 2.15, 2.19, 2.19]}, "guest_off_its_site_Å": 0.0, "largest_move_of_a_host_atom_Å": 0.28, "the_cell's_moment_μB": 1, "moment_on_the_guest_μB": 0.63, "highest_filled_orbital": {"eV": 3.21, "percent_on_the_guest": 51}, "lowest_empty_orbital": {"eV": 6.54, "percent_on_the_guest": 0}}}}}, "structure": {"host": {"relaxed_in": "r²SCAN", "relaxed_by": "our DFT code", "cell": {"a": 4.412, "c": 2.87}, "sites": [["Ge", "2a", 0, 0, 0], ["O", "4f", 0.3061, 0.3061, 0]], "starting_structure": "a measured one from the Crystallography Open Database"}, "defect_in_r²SCAN": {"supercell_vectors_Å": [[0.0, 8.823, -5.74], [8.823, 0.0, -5.74], [-8.823, 0.0, -5.74]], "the_16_nearest_atoms_from_the_guest_by_charge_Å": {"+1, not settled": [["O", 1.39, 1.39, 0.0], ["O", -1.39, -1.39, 0.0], ["O", 0.88, -0.88, 1.53], ["O", -0.88, 0.88, 1.53], ["O", 0.88, -0.88, -1.53], ["O", -0.88, 0.88, -1.53], ["Ge", 0.0, 0.0, 2.94], ["Ge", 0.0, 0.0, -2.94], ["O", 1.33, -3.04, 0.0], ["O", 3.04, -1.33, 0.0], ["O", -3.04, 1.33, 0.0], ["O", -1.33, 3.04, 0.0], ["O", 1.35, 1.35, 2.88], ["O", -1.35, -1.35, 2.88], ["O", 1.35, 1.35, -2.88], ["O", -1.35, -1.35, -2.88]], "0, not settled": [["O", -0.87, 0.87, -1.55], ["O", 0.87, -0.87, 1.55], ["O", 1.4, 1.4, 0.0], ["O", -1.4, -1.4, 0.0], ["O", 0.93, -0.93, -1.64], ["O", -0.93, 0.93, 1.64], ["Ge", 0.02, -0.02, -2.93], ["Ge", -0.02, 0.02, 2.93], ["O", 3.04, -1.34, -0.01], ["O", 1.34, -3.04, -0.01], ["O", -3.04, 1.34, 0.01], ["O", -1.34, 3.04, 0.01], ["Ge", 2.22, -2.22, 1.43], ["Ge", -2.22, 2.22, -1.43], ["O", 1.35, 1.36, -2.89], ["O", -1.36, -1.35, -2.89]], "-1, not settled": [["O", 1.45, 1.45, 0.0], ["O", -1.45, -1.45, 0.0], ["O", -0.92, 0.92, 1.63], ["O", 0.92, -0.92, 1.63], ["O", -0.92, 0.92, -1.64], ["O", 0.92, -0.92, -1.64], ["Ge", 0.0, 0.0, 2.91], ["Ge", 0.0, 0.0, -2.92], ["O", -3.05, 1.34, 0.0], ["O", 1.34, -3.05, 0.0], ["O", 3.05, -1.34, 0.0], ["O", -1.34, 3.05, 0.0], ["Ge", -2.21, 2.21, 1.45], ["Ge", 2.21, -2.21, 1.45], ["Ge", -2.21, 2.21, -1.46], ["Ge", 2.21, -2.21, -1.46]]}}}, "notes": {"on all the methods": ["Charges from +1 to −3 were calculated, in a supercell of 96 atoms whose images lie 10.5 Å apart. There, at one mean-value k-point, away from Γ, VASP relaxed 21 defect structures with PBEsol, and then, with r²SCAN, the best at each charge that the defect held. A relaxation stops, often at its first step in the second functional, once it is predicted to gain under 4 meV more in the first or 8 meV in the second (16 after its first step), and that gain is counted. One that runs out of steps may have up to 50 meV left. The size correction (after Kumagai and Oba) uses a static permittivity of 10.5 to 14.3 by axis.", "Only the nearest neighbours are listed, so longer bonds may be left out.", "Every value leaves out spin–orbit coupling, which in r²SCAN hardly changes the host's gap. It is strong in the 5d shell of Au, so any level or spin that involves that shell is less sure.", "The host was relaxed with its symmetry kept. On a coarser k-mesh that both codes took, VASP's gap with the supercell's PAW files differs from our DFT code's in HSE06 by −0.042 eV (−1.1%), and in DD-RSH-CAM by −0.134 eV (−2.6%). The conduction-band bottom is set by our DFT code's gap, so depths below it from VASP's cells would change by as much against VASP's own.", "DD-RSH-CAM's share of exact exchange comes from the electronic permittivity in r²SCAN, and wasn't made self-consistent. Fitted to the screening in the random-phase approximation on r²SCAN's bands, its inverse range is 1.53 Å⁻¹.", "The search can miss a lower structure. In the quickest 59 settled defects of a random sample, twelve further random starting structures at each charge that they held lowered the least energy at some Fermi level by over 0.1 eV in 8, in r²SCAN's first supercell, and by up to 1.3 eV (26% of that gap). This record's search had no such random structures.", "To scale any error here, 0.1 eV is 2.7% of this crystal's gap in HSE06. The tests and other runs of ours that the methods' notes cite mostly used earlier builds of the programs."], "on r²SCAN": ["The band edges are HSE06's, by our DFT code, 3.8 eV apart, with the top placed by VASP. Aligned by the mean electrostatic potential, HSE06's valence-band top lies 0.94 eV below r²SCAN's, and its conduction-band bottom 0.34 eV above r²SCAN's, whose gap is 2.48 eV with the supercell's settings. Unless it is said below, a deep level stays put while those edges move, so its depth changes by that edge's shift.", "The defect's levels aren't settled, since at a charge of −1 a run didn't finish or didn't settle.", "The study goes on without counting those runs of the defect, so none of the numbers below is settled. As the Fermi level rises through the gap, the defect's charge goes from +1 to 0, then −1. (+1/0) lies 2.17 eV above the valence-band top and 1.59 eV below the conduction-band bottom. (0/−1) lies 2.89 eV above the valence-band top and 0.87 eV below the conduction-band bottom.", "At a charge of −1, with two unpaired electrons and 51% of the atoms' spin on one Au, it has 6 O at 2.06 to 2.09 Å, where Ge had 6 O at 1.88 to 1.91 Å. At a charge of 0, with one unpaired electron and 83% of the atoms' spin on one Au and two O, it has 6 O at 1.98 to 2.11 Å, where Ge had 6 O at 1.88 to 1.91 Å. At a charge of +1, it has 6 O at 1.97 Å, where Ge had 6 O at 1.88 to 1.91 Å.", "Formation energy, not settled: 3.88 eV with the Fermi level in mid-gap (2.00 eV at the valence-band top and 3.30 eV at the conduction-band bottom), under the conditions of growth that favour the defect most, with chemical potentials, counted from the elements at 0 K, of 0.00 eV for Au and −3.25 eV for Ge, in equilibrium with elemental Au and O₂ gas at 1000 K and 1 bar.", "At a charge of 0 the defect can capture a hole from the valence-band top, which frees 2.17 eV. Its luminescence isn't settled, since its levels aren't, so these numbers are only for information. The atoms then move, by 1.2 amu^½ Å in mass-weighted distance, and give 0.97 eV to phonons, so the emission peaks at 1.20 eV. Of that relaxation, 0.32 eV is the correction for the cell's size, mostly for the ions' polarisation beyond it. The motion and its forces are only those within the cell. By the forces that set off that motion, the phonons' mean energy is 71 meV, and so the Huang–Rhys factor is 14. That makes the band 0.62 eV wide at half its height in the cold, and 0.66 eV at 300 K. The two states' parabolas cross 0.37 eV up, which is the classical barrier to capture without light. Any error in HSE06's gap passes into these energies.", "At a charge of −1 at least one starting structure didn't settle, or moved atoms too far out for this cell, and is left out. Where Au has a partly filled d or f shell, its levels are less sure, since r²SCAN misplaces such a shell.", "The chemical potentials rest on energies at 0 K in r²SCAN, by our DFT code, of the elements, the host and any competing phases, each relaxed within its symmetry and searched for lower magnetic states in small cells. Those phases were picked from lists of known and predicted crystals by earlier calculations and learned potentials' estimates, so one may have been missed. Unmeasured cells that seem to be only the host with a little of the guest weren't counted."], "on HSE06": ["The defect's levels aren't settled, since at a charge of −1 a run didn't finish or didn't settle. The study goes on without counting those runs of the defect, so none of the numbers below is settled.", "Our DFT code then relaxed the perfect cell and five of the defect's structures in HSE06, on the same lattice. The perfect cell's atoms moved by up to 0.01 Å, which gained 0.04 eV, and the defect's structures were given the same moves beforehand. The valence-band top and the gap of 3.78 eV are HSE06's by our DFT code for the crystal's own cell, whose atoms were relaxed likewise, but on a k-mesh and with its symmetry kept. That widened the gap by 0.02 eV.", "At each structure's end our DFT code searched for a lower electronic state, with the net spin free. The atoms were held in that search, so it can miss a state that is lower only once they have moved. For the states that count it found none more than 0.03 eV lower.", "As the Fermi level rises through the gap, the defect's charge goes from +1 to 0, then −1. (+1/0) lies 1.98 eV above the valence-band top and 1.79 eV below the conduction-band bottom. (0/−1) lies 2.64 eV above the valence-band top and 1.13 eV below the conduction-band bottom.", "Counting from the valence-band top, the study from r²SCAN's energies, in HSE06's gap of 3.76 eV on r²SCAN's structure, has (+1/0) at 2.17 eV; (0/−1) at 2.89 eV.", "At a charge of −1, with two unpaired electrons and 51% of the atoms' spin on one Au, it has 6 O at 2.07 Å, where Ge had 6 O at 1.87 to 1.92 Å. At a charge of 0, with one unpaired electron and 81% of the atoms' spin on one Au and two O, it has 6 O at 1.96 to 2.10 Å, where Ge had 6 O at 1.87 to 1.92 Å. At a charge of +1, it has 6 O at 1.95 Å, where Ge had 6 O at 1.87 to 1.92 Å.", "The defect's own relaxation in HSE06 gained 0.03 eV at +1, 0.02 eV at 0, 0.01 eV at −1, 0.12 eV at −2 and 0.25 eV at −3.", "At a charge of 0 the defect can capture a hole from the valence-band top, which frees 1.98 eV. Its luminescence isn't settled, since its levels aren't, so these numbers are only for information. The atoms then move, by 1.3 amu^½ Å in mass-weighted distance, and give 1.11 eV to phonons, so the emission peaks at 0.88 eV. Of that relaxation, 0.34 eV is the correction for the cell's size, mostly for the ions' polarisation beyond it. The motion and its forces are only those within the cell. By the forces that set off that motion, the phonons' mean energy is 73 meV, and so the Huang–Rhys factor is 15. That makes the band 0.67 eV wide at half its height in the cold, and 0.71 eV at 300 K. The two states' parabolas cross 0.17 eV up, which is the classical barrier to capture without light. Any error in HSE06's gap passes into these energies.", "At a charge of −1 at least one starting structure didn't settle, or moved atoms too far out for this cell, and is left out. Where Au has a partly filled d or f shell, its levels are less sure, since its starting structures and spins come from semilocal functionals, and a hybrid too can misplace such a shell."], "on DD-RSH-CAM": ["The defect's levels aren't settled, since at a charge of −1 a run didn't finish or didn't settle. The study goes on without counting those runs of the defect, so none of the numbers below is settled.", "Our DFT code then relaxed the perfect cell and five of the defect's structures in DD-RSH-CAM, on the same lattice. The perfect cell's atoms moved by up to 0.01 Å, which gained 0.12 eV, and the defect's structures were given the same moves beforehand. The valence-band top and the gap of 5.19 eV are DD-RSH-CAM's by our DFT code for the crystal's own cell, whose atoms were relaxed likewise, but on a k-mesh and with its symmetry kept. That widened the gap by 0.04 eV. DD-RSH-CAM's share of exact exchange falls from 100% at short range to 25% at long range, which is the inverse of the crystal's electronic permittivity, and is half way between at 0.3 Å.", "At each structure's end our DFT code searched for a lower electronic state, with the net spin free. The atoms were held in that search, so it can miss a state that is lower only once they have moved. For the states that count it found none more than 0.03 eV lower.", "As the Fermi level rises through the gap, the defect's charge goes from +1 to 0, then −1, then −2. (+1/0) lies 2.70 eV above the valence-band top and 2.49 eV below the conduction-band bottom. (0/−1) lies 3.23 eV above the valence-band top and 1.97 eV below the conduction-band bottom. (−1/−2) lies 5.00 eV above the valence-band top and 0.19 eV below the conduction-band bottom.", "Counting from the valence-band top, the study from r²SCAN's energies, in HSE06's gap of 3.8 eV, has (+1/0) at 2.17 eV; (0/−1) at 2.89 eV. That puts (+1/0) 1.59 eV and (0/−1) 0.87 eV below HSE06's conduction-band bottom.", "At a charge of −1, with two unpaired electrons and 52% of the atoms' spin on one Au, it has 6 O at 2.08 Å, where Ge had 6 O at 1.87 to 1.92 Å. At a charge of 0, with one unpaired electron and 83% of the atoms' spin on one Au and two O, it has 6 O at 1.95 to 2.10 Å, where Ge had 6 O at 1.87 to 1.92 Å. At a charge of −2, with one unpaired electron and 61% of the atoms' spin on one Au, it has 6 O at 2.09 to 2.19 Å, where Ge had 6 O at 1.87 to 1.92 Å. At a charge of +1, it has 6 O at 1.95 Å, where Ge had 6 O at 1.87 to 1.92 Å.", "The defect's own relaxation in DD-RSH-CAM gained 0.05 eV at +1, 0.03 eV at 0, 0.02 eV at −1, 0.18 eV at −2 and 0.60 eV at −3.", "At a charge of 0 the defect can capture a hole from the valence-band top, which frees 2.70 eV. Its luminescence isn't settled, since its levels aren't, so these numbers are only for information. The atoms then move, by 1.4 amu^½ Å in mass-weighted distance, and give 1.21 eV to phonons, so the emission peaks at 1.49 eV. Of that relaxation, 0.35 eV is the correction for the cell's size, mostly for the ions' polarisation beyond it. The motion and its forces are only those within the cell. By the forces that set off that motion, the phonons' mean energy is 74 meV, and so the Huang–Rhys factor is 16. That makes the band 0.71 eV wide at half its height in the cold, and 0.75 eV at 300 K. The two states' parabolas cross 0.46 eV up, which is the classical barrier to capture without light. Any error in DD-RSH-CAM's gap passes into these energies.", "At a charge of −1 at least one starting structure didn't settle, or moved atoms too far out for this cell, and is left out. Where Au has a partly filled d or f shell, its levels are less sure, since its starting structures and spins come from semilocal functionals, and a hybrid too can misplace such a shell. That near the conduction-band bottom, and at so high a charge, (−1/−2) may not lie in the gap at all, given the error of the correction for the cell's size."]}, "run_times": ["HSE06 single point, with a search for lower states, in our DFT code, 2 runs (96 atoms): 293 to 311 s each on 8 vCPUs (AMD EPYC).", "HSE06 relaxation, with a search for lower states, in our DFT code, 6 runs (96 atoms): 208 to 2,269 s each on 8 vCPUs (AMD EPYC, Intel Xeon).", "HSE06 band edges of the host in our DFT code (6 atoms): 5 s on 16 vCPUs (AMD EPYC).", "HSE06 relaxation of the host's own cell in our DFT code (6 atoms): 18 s on 8 vCPUs (AMD EPYC).", "HSE06 band edges of the host in our DFT code (6 atoms): 11 s on 8 vCPUs (AMD EPYC).", "DD-RSH-CAM single point, with a search for lower states, in our DFT code, 2 runs (96 atoms): 273 to 430 s each on 8 vCPUs (AMD EPYC).", "DD-RSH-CAM relaxation, with a search for lower states, in our DFT code, 6 runs (96 atoms): 293 to 4,191 s each on 8 vCPUs (AMD EPYC, Intel Xeon).", "DD-RSH-CAM band edges of the host in our DFT code (6 atoms): 8 s on 16 vCPUs (AMD EPYC).", "DD-RSH-CAM relaxation of the host's own cell in our DFT code (6 atoms): 23 s on 8 vCPUs (AMD EPYC).", "DD-RSH-CAM band edges of the host in our DFT code (6 atoms): 26 s on 8 vCPUs (AMD EPYC)."]}